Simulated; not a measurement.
{"formula": "TlTaI6", "space_group": "C2/c", "property": "electric field gradients and quadrupole couplings", "method": {"name": "r²SCAN+rVV10", "program": "dft", "known_error": "In our tests on 74 crystals, 83 quadrupole couplings of various elements lay typically 10% from the measured ones, and within 25% four times in five, though small ones can be far off."}, "notes": ["The gradients are for atoms at rest. Vzz is the tensor's principal value of largest size. A coupling is the size of eQVzz/h, for the isotope's tabulated quadrupole moment Q (Stone, IAEA, INDC(NDS)-0833, 2021). A site's number counts its element's sites in the structure's order.", "Spin–orbit coupling is left out, which can move the gradients at and beside Tl, Ta and I. In our tests it moved some heavy elements' by next to nothing, and Bi's in Bi₂Se₃ by over half.", "We haven't compared a gradient at Tl with measurement, so the known error doesn't cover it.", "The remaining notes are on the crystal's structure and ground state.", "With spin–orbit coupling a gap in r²SCAN+rVV10 is usually too narrow, so it needn't be nearer the real one than the gap without."], "caution": "Some of these results are doubtful; see the notes after them.", "values": {"sites": {"Tl": {"Vzz_1e21_V_per_m2": 7.62, "asymmetry": 0.03}, "Ta": {"Vzz_1e21_V_per_m2": 4.72, "asymmetry": 0.95, "isotope": "181Ta", "quadrupole_coupling_size_MHz": 362, "highest_NQR_line_MHz": 70.0}, "I1": {"Vzz_1e21_V_per_m2": 26.0, "asymmetry": 0.43, "Vzz_axis": "towards a neighbouring Ta", "isotope": "127I", "quadrupole_coupling_size_MHz": 433, "highest_NQR_line_MHz": 126}, "I2": {"Vzz_1e21_V_per_m2": 29.6, "asymmetry": 0.48, "Vzz_axis": "towards a neighbouring Ta", "isotope": "127I", "quadrupole_coupling_size_MHz": 492, "highest_NQR_line_MHz": 142}, "I3": {"Vzz_1e21_V_per_m2": 26.6, "asymmetry": 0.28, "Vzz_axis": "towards a neighbouring Ta", "isotope": "127I", "quadrupole_coupling_size_MHz": 442, "highest_NQR_line_MHz": 131}}}, "structure": {"cell": {"a": 11.004, "b": 9.453, "c": 12.118, "beta": 95.02}, "sites": [["Tl", "4e", 0, 0.5255, 0.25], ["Ta", "4c", 0.25, 0.25, 0], ["I", "8f", 0.0221, 0.1684, 0.9147], ["I", "8f", 0.1834, 0.2131, 0.2132], ["I", "8f", 0.1794, 0.4707, 0.5007]], "relaxed_in": "r²SCAN+rVV10", "starting_structure": "a calculated one from the Alexandria database"}, "ground_state": {"method": "r²SCAN+rVV10", "program": "dft", "energy_above_hull_meV_per_atom": 0, "magnetic_order": "none"}, "notes_on_the_results": {"notes": ["By Löwdin's projections, I1's p orbital along the axis of Vzz holds 1.62 electrons, and the two across it 1.78 each on average; I2's p orbital along the axis of Vzz holds 1.61 electrons, and the two across it 1.80 each on average; I3's p orbital along the axis of Vzz holds 1.61 electrons, and the two across it 1.77 each on average. These counts move charge from anions to cations, so they compare only between sites with like neighbours, and to about 0.03 electron. In our tests an imbalance of under 0.2 electron followed the gradient poorly.", "Where the asymmetry is near 1, Vzz's sign and axis say little.", "The remaining notes are on the crystal's structure and ground state.", "At its size, the gap in r²SCAN+rVV10 is typically 20 to 40% too narrow, by our tests, and can be under half the real one."]}, "run_times": {"this_property": ["r²SCAN+rVV10 single point with electric field gradients (16 atoms, 75 k-points): 21 s on 16 vCPUs (Intel Xeon).", "r²SCAN+rVV10 single point (16 atoms, 75 k-points): 30 s on 16 vCPUs (Intel Xeon).", "Together these used 14 vCPU-minutes."]}}